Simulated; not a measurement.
{"formula": "Na3Ca(CO3)(PO4)", "space_group": "P2_1/m", "property": "refractive index and optical absorption", "method": {"name": "r²SCAN by independent particles, moved to HSE06's gap, without excitons, local fields, phonons or spin–orbit coupling", "program": "dft", "known_error": "In our tests on 54 crystals with direct gaps over 1.2 eV, it missed the refractive index measured below the gap by 3% on average, while Abbe numbers were about a quarter too high, and absorption near the edge was often only half the measured."}, "notes": ["The onsets share the error of HSE06's gap. In our tests on 19 crystals other than halides to which it gave over 6 eV, HSE06 missed the measured gap, mostly an edge of absorption, by 0.65 eV on average, and was usually too narrow.", "The remaining notes are on the crystal's structure and ground state.", "The gap in r²SCAN is typically 20 to 30% too narrow, by our tests."], "caution": "The crystal's structure or ground state is in some doubt; see the notes after the results.", "values": {"refractive_index_at_long_wavelengths": 1.54, "electronic_permittivity": 2.38, "refractive_index_at_589_nm": 1.56, "refractive_index_at_589_nm_by_polarisation": {"along b": 1.51, "at 17° from a": 1.57, "at 16° from c": 1.58}, "birefringence_at_long_wavelengths": 0.069, "birefringence_at_589_nm": 0.073, "abbe_number": 70, "onset_of_direct_absorption_at_1_per_μm_eV": 7.49, "onset_above_band_gap_eV": 1.29, "onset_of_direct_absorption_at_10_per_μm_eV": 8.03, "direct_absorption_at_589_nm_per_μm": 0, "efficiency_of_an_ideal_solar_cell_0.5_μm_thick_by_direct_absorption_percent": 0.0}, "structure": {"cell": {"a": 5.075, "b": 6.999, "c": 9.154, "beta": 90.54}, "sites": [["Na", "2e", 0.2394, 0.25, 0.4165], ["Na", "4f", 0.2405, 0.5018, 0.7503], ["Ca", "2e", 0.7665, 0.25, 0.8681], ["C", "2e", 0.7413, 0.25, 0.5611], ["P", "2e", 0.311, 0.25, 0.0965], ["O", "2e", 0.2234, 0.25, 0.9335], ["O", "2e", 0.5282, 0.25, 0.637], ["O", "2e", 0.6155, 0.25, 0.0994], ["O", "2e", 0.7286, 0.25, 0.4209], ["O", "2e", 0.9678, 0.25, 0.6266], ["O", "4f", 0.2113, 0.0724, 0.1789]], "relaxed_in": "r²SCAN", "starting_structure": "a calculated one from the Materials Project"}, "ground_state": {"method": "r²SCAN", "program": "dft", "energy_above_hull_meV_per_atom": 0, "magnetic_order": "none"}, "notes_on_the_results": {"notes": ["Every transition is moved up by 1.20 eV, which makes the least direct gap 6.22 eV, as in HSE06. That is also its band gap, to within 0.02 eV.", "The transition across r²SCAN's least direct gap, at Γ, is forbidden or nearly so: its Kane energy 2|p|²/m is under 0.01 eV. The first transition at that point whose mean Kane energy is 1 eV or more lies 1.28 eV higher.", "Direct absorption that is under 1 per μm, but can still matter in a thick piece, begins at the least direct gap of 6.22 eV.", "Some polarisation reaches 1 per μm at 7.41 eV, and at 7.70 eV all of them do, a spread of 0.29 eV. The first polarisation lies at 39° from c and the last along b, 90° apart.", "Up to 13 eV, the mean ε₂, smoothed by 0.1 eV, has peaks of 3.4 at 9.1 eV and 2.2 at 11.6 eV.", "The remaining notes are on the crystal's structure and ground state.", "Learned potentials relaxed some other structures of this formula and put them higher, and DFT didn't calculate them, so one may still be lower."]}, "run_times": {"this_property": ["HSE06 single point with band energies (26 atoms, 16 k-points, bands at 4 k-points): 28 s on 16 vCPUs (Intel Xeon).", "r²SCAN single point with independent-particle optics (26 atoms, 48 k-points, 24-point k-mesh for the optics, 171 bands, k·p interpolation between the k-points): 2.6 min on 4 vCPUs (Intel Xeon).", "r²SCAN single point with independent-particle optics (26 atoms, 48 k-points, 1 k-point for the optics, 57 empty bands): 73 s on 4 vCPUs (Intel Xeon).", "Together these used 23 vCPU-minutes."]}}